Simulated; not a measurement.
{"formula": "CsHgVBr6", "space_group": "C2", "property": "band gap", "method": {"name": "HSE06, without phonons or spin–orbit coupling, but for the values that name the coupling", "program": "dft", "known_error": "In our tests on 44 magnetic insulators of 3d metals, HSE06 missed the measured gap, mostly an edge of absorption, by 0.7 eV on average, and was usually too wide."}, "notes": ["Whether the gap is direct is judged in the zone of the magnetic cell, which is twice as large as the crystal's primitive cell and folds its bands.", "HSE06 can hold up moments and open a false gap in a compound that is really a metal, as many with one d electron or a mixed valence are.", "That is with the moments along c, and is only an estimate, since a magnet's band edges may be other states in the two methods.", "The remaining notes are on the crystal's structure and ground state.", "r²SCAN+U+rVV10 can choose the wrong magnetic order, or give one to a crystal that really has none.", "With a U, an order of the d orbitals can distort a crystal far more than it really does."], "caution": "The crystal's structure or ground state is in some doubt; see the notes after the results.", "values": {"band_gap_eV": 2.43, "gap_type": "indirect", "least_direct_gap_eV": 2.55, "band_gap_with_spin_orbit_eV": 2.39, "sizes_of_the_largest_moments_within_atomic_spheres_μB": {"V": 1.83}}, "structure": {"cell": {"a": 7.054, "b": 11.933, "c": 7.924, "beta": 91.45}, "sites": [["Cs", "2a", 0, 0, 0], ["Hg", "2b", 0, 0.3262, 0.5], ["V", "2b", 0, 0.6664, 0.5], ["Br", "4c", 0.1231, 0.5082, 0.6948], ["Br", "4c", 0.1626, 0.8045, 0.6943], ["Br", "4c", 0.2056, 0.1722, 0.6876]], "relaxed_in": "r²SCAN+U+rVV10 (U = 1 eV on V)", "starting_structure": "a calculated one from the Alexandria database"}, "ground_state": {"method": "r²SCAN+U+rVV10", "program": "dft", "energy_above_hull_meV_per_atom": 75, "band_gap_eV": 1.4, "band_gap_with_spin_orbit_eV": 1.35, "magnetic_order": "antiferromagnetic"}, "notes_on_the_results": {"notes": ["The gap with spin–orbit coupling is HSE06's, less the 0.04 eV that the coupling takes from the gap in r²SCAN+U+rVV10 on this structure.", "The remaining notes are on the crystal's structure and ground state.", "The crystal's relaxation began in space group P312 with 9 atoms in the primitive cell, and didn't keep that symmetry."]}, "run_times": {"this_property": ["HSE06 single point with band energies (18 atoms, 12 k-points, bands at 6 k-points, spin-polarised): 80 s on 32 vCPUs (Intel Xeon)."]}}